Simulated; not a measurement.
{"material": "amorphous SiO₂/largely crystalline HfO₂ with an oxide layer of 75% Ca and 25% P", "family": "dipole layers between amorphous silica and largely crystalline hafnia", "design": {"dopant": "P", "codopant": "Ca", "share": 75}, "added_cations_1e14_per_cm2": {"Ca": 5.44, "P": 1.81}, "method": "Learned potentials made this structure. NEP89 quenched the two films, and PET-MAD relaxed them, and then, with every mass set to 25 u, melted the middle of the stack at 5000 K, held it at 3200 K for 4.5 ps, cooled it to 1400 K in 9 ps and then to 100 K, and relaxed it. r²SCAN at 500 eV (PAW, Γ point, dipole correction) then relaxed it for up to 12 steps, towards 0.12 eV/Å. Atoms tagged 0 stayed where the potentials put them, and those tagged 2 moved as one body. The undoped stacks' and crystalline oxides' values were calculated beforehand in the DFT code, with the same PAW files. A threshold shift is the vacuum step of a blank, which is the same stack with a layer of HfO₂, less this stack's. In trials with P alone, no chain of bonds joined the silica to the hafnia in 3 of 16 cells. The shift of such a cell is that of two separate faces with the oxide between them, and not of a bonded gate stack.", "check_against_measurements": "This method missed its check: for six elements, differences between mean shifts were 0.32 V off, where 0.25 was allowed and predicting no change gives 0.44. That supports a large change's direction, and not its size. The other quantities are unchecked. No measured shift was compared for Ca. No measured shift was compared for P.", "limits": "There is no silicon channel, gate metal or fixed charge, and the layer was put at the interface by hand. The potentials have no explicit long-range electrostatics. PET-MAD's energies favour large dipoles more than r²SCAN's do, so it probably exaggerates differences between layers. The slab's free faces can set its gap. The melt's height is fixed by an assumed volume for each oxide, which the added thickness mostly repeats.", "note": "This is one small glass. Its step scatters from glass to glass by 0.6 to 1.2 V, depending on the layer, so only the mean of many is a prediction. A state's shares are as the DFT code divides it among the atoms, and another division would give other shares.", "zero_of_the_shifts": "The blank only adds HfO₂ to HfO₂, which should shift nothing, yet its vacuum step lies 0.26 ± 0.05 V from that of the stack with no layer, for an unknown cause. So the zero of these shifts is unsure by about that much, and those from the blank were mostly more negative than the measured ones.", "threshold_shift_of_all_cells_V": {"mean": -0.69, "standard_error": 0.088, "cells": 128, "mean_from_the_stack_with_no_layer": -0.425}, "r2SCAN": {"vacuum_step_hafnia_less_silica_eV": -1.911, "slab_gap_eV": 3.786, "highest_filled_state_shares": {"Si": 0.04, "O": 0.94, "Hf": 0.0, "Ca": 0.02, "P": 0.0}, "lowest_empty_state_shares": {"Si": 0.0, "O": 0.41, "Hf": 0.59, "Ca": 0.0, "P": 0.0}, "threshold_shift_V": 0.519, "largest_force_left_eV_per_angstrom": 0.11, "dopants": {"Ca": {"effective_coordination_number": 4.94, "oxygen_bond_angstrom": 2.33, "share_of_its_oxygens_on_Si": 0.54, "share_of_its_oxygens_on_Hf": 0.5}, "P": {"effective_coordination_number": 3.95, "oxygen_bond_angstrom": 1.544, "share_of_its_oxygens_on_Si": 0.0, "share_of_its_oxygens_on_Hf": 0.88}}, "Si_O_Si_bridges": 42, "oxygens_on_one_Si": 12, "O_O_bonds": 0}, "structure_from_the_learned_potentials": {"cell_angstrom": [10.5, 10.5, 29.0], "elements": "Si O O O O O O O O O Si Si O Si O O O O O Si O O Si Si Si O O Si O O O O O Si Si Si Si O O O Si O Si O O Si O Si O O O O O O O Si Si O O Si O Si Si O O Si O O O O O Si Hf Hf O Hf Hf O O O Hf O Hf O O O O O O O O O O O Hf Hf O O O O O O O O O O O Hf O O O Hf O Hf Hf O Hf O O Hf O Hf Hf O O Hf O O Hf O O Hf Hf O Hf O O O Hf O Hf O O Hf O Ca O O O Ca O Ca O O Ca O Ca O P O O P Ca", "tags": "0100100000001111101000011001101000111101010101101010101100100110000111101112121222122222222111221122211212211212121112121222111221112121111212211111111111111111111", "positions_angstrom": [[1.001, 0.464, 6.258], [0.818, 9.176, 10.126], [0.733, 9.462, 5.632], [10.414, 1.648, 5.917], [2.48, 8.771, 12.345], [9.079, 9.995, 8.596], [3.467, 5.588, 7.471], [7.79, 6.24, 5.27], [2.524, 7.428, 5.645], [0.857, 7.606, 7.583], [3.625, 1.691, 6.722], [9.263, 5.832, 5.853], [6.393, 1.645, 12.307], [2.832, 2.682, 13.527], [7.39, 3.953, 12.779], [8.508, 9.981, 12.608], [8.29, 6.675, 11.178], [1.061, 4.887, 7.82], [1.571, 1.947, 14.161], [0.24, 6.236, 8.213], [2.949, 3.075, 7.209], [9.174, 3.035, 7.95], [0.988, 7.881, 5.981], [9.265, 5.512, 10.579], [3.284, 4.375, 11.236], [4.939, 6.402, 5.322], [7.831, 2.153, 5.892], [9.622, 0.491, 11.999], [10.468, 6.305, 9.778], [4.55, 7.909, 7.403], [4.618, 1.242, 10.355], [6.599, 3.22, 7.95], [0.977, 0.293, 7.864], [2.572, 4.368, 8.083], [7.668, 2.607, 11.939], [0.05, 10.326, 9.193], [10.263, 6.947, 13.715], [7.556, 9.01, 10.404], [10.41, 6.859, 5.261], [6.346, 7.861, 12.314], [3.802, 6.824, 6.438], [7.714, 2.544, 10.317], [9.294, 2.764, 6.326], [8.219, 4.844, 9.517], [5.089, 1.95, 6.054], [7.021, 7.566, 10.862], [2.843, 4.213, 9.676], [7.906, 3.385, 8.927], [9.08, 1.946, 12.531], [3.947, 0.714, 7.956], [4.675, 3.538, 11.497], [9.305, 6.053, 7.477], [10.043, 0.81, 10.437], [6.349, 5.993, 7.432], [2.235, 3.575, 12.264], [4.913, 1.947, 11.732], [7.565, 9.588, 8.926], [6.233, 4.165, 5.496], [9.831, 8.249, 14.632], [6.339, 5.727, 5.826], [6.504, 0.295, 8.701], [4.902, 0.187, 9.15], [1.007, 8.904, 11.744], [2.498, 0.951, 5.811], [7.126, 8.416, 7.907], [6.422, 2.822, 6.363], [9.533, 4.225, 5.601], [9.879, 4.576, 11.669], [5.936, 6.983, 9.773], [3.413, 5.844, 11.815], [3.817, 1.48, 12.893], [5.906, 7.376, 8.138], [1.75, 3.062, 19.525], [9.092, 2.94, 19.626], [8.645, 6.36, 13.787], [8.824, 7.072, 23.311], [5.051, 8.361, 19.632], [1.821, 8.326, 21.726], [3.246, 7.144, 19.397], [1.824, 0.351, 21.921], [3.573, 9.738, 22.21], [5.323, 8.326, 21.728], [7.044, 5.321, 18.379], [0.076, 5.922, 23.734], [3.573, 3.115, 23.681], [8.824, 5.599, 21.924], [0.074, 8.362, 23.683], [5.322, 3.075, 21.725], [7.069, 3.114, 23.68], [7.073, 8.364, 23.686], [3.575, 0.675, 23.735], [0.099, 7.639, 12.261], [3.357, 1.872, 19.517], [0.242, 7.64, 18.562], [3.574, 4.487, 22.21], [0.074, 9.737, 22.212], [7.34, 6.011, 16.413], [5.197, 4.202, 18.102], [0.074, 3.114, 23.679], [7.072, 0.675, 23.739], [1.824, 3.077, 21.725], [7.949, 1.311, 19.559], [2.255, 4.098, 17.875], [3.574, 5.924, 23.737], [5.078, 9.347, 17.646], [8.823, 8.326, 21.728], [5.325, 0.35, 21.92], [7.24, 4.975, 14.452], [6.895, 9.314, 19.887], [5.322, 5.601, 21.921], [0.804, 5.883, 14.25], [7.073, 9.737, 22.214], [0.183, 1.969, 19.023], [1.825, 7.071, 23.308], [5.056, 2.802, 19.645], [0.12, 9.592, 20.152], [7.175, 0.279, 18.178], [8.822, 0.35, 21.925], [3.589, 9.579, 20.105], [5.324, 1.822, 23.308], [8.51, 9.243, 17.825], [8.823, 1.822, 23.31], [5.323, 7.072, 23.31], [7.072, 5.925, 23.734], [5.614, 6.822, 18.311], [7.864, 8.424, 13.63], [7.097, 4.121, 20.037], [0.074, 0.674, 23.735], [1.825, 1.824, 23.308], [5.632, 6.108, 14.441], [0.078, 4.278, 20.138], [1.772, 8.605, 19.431], [7.072, 4.488, 22.21], [3.657, 3.608, 14.535], [0.074, 4.487, 22.209], [5.652, 1.566, 18.152], [8.316, 6.608, 19.066], [6.904, 8.591, 15.274], [9.045, 8.402, 19.545], [1.826, 5.602, 21.918], [5.564, 7.242, 16.118], [3.57, 8.365, 23.68], [8.823, 3.076, 21.726], [3.588, 5.483, 18.281], [8.294, 3.656, 17.709], [4.38, 2.662, 16.466], [4.584, 9.246, 9.678], [3.854, 6.15, 16.417], [3.644, 0.52, 16.168], [9.285, 7.46, 16.686], [2.525, 9.275, 17.594], [3.176, 5.783, 14.203], [8.088, 1.431, 16.584], [3.631, 4.371, 20.124], [2.432, 10.353, 14.041], [0.512, 10.298, 12.543], [4.142, 7.848, 11.22], [6.619, 3.36, 15.78], [8.017, 2.923, 16.322], [8.938, 3.582, 15.283], [3.962, 8.665, 15.562], [3.769, 9.632, 16.767], [0.028, 3.65, 13.486]]}, "structure_after_r2SCAN": {"cell_angstrom": [10.5, 10.5, 29.0], "elements": "Si O O O O O O O O O Si Si O Si O O O O O Si O O Si Si Si O O Si O O O O O Si Si Si Si O O O Si O Si O O Si O Si O O O O O O O Si Si O O Si O Si Si O O Si O O O O O Si Hf Hf O Hf Hf O O O Hf O Hf O O O O O O O O O O O Hf Hf O O O O O O O O O O O Hf O O O Hf O Hf Hf O Hf O O Hf O Hf Hf O O Hf O O Hf O O Hf Hf O Hf O O O Hf O Hf O O Hf O Ca O O O Ca O Ca O O Ca O Ca O P O O P Ca", "tags": "0100100000001111101000011001101000111101010101101010101100100110000111101112121222122222222111221122211212211212121112121222111221112121111212211111111111111111111", "positions_angstrom": [[1.001, 0.464, 6.258], [0.821, 9.256, 10.121], [0.733, 9.462, 5.632], [10.414, 1.648, 5.917], [2.434, 8.836, 12.377], [9.079, 9.995, 8.596], [3.467, 5.588, 7.471], [7.79, 6.24, 5.27], [2.524, 7.428, 5.645], [0.857, 7.606, 7.583], [3.625, 1.691, 6.722], [9.263, 5.832, 5.853], [6.374, 1.765, 12.358], [2.8, 2.796, 13.493], [7.339, 4.095, 12.697], [8.481, 10.154, 12.5], [8.254, 6.687, 11.148], [1.061, 4.887, 7.82], [1.545, 2.073, 14.147], [0.24, 6.236, 8.213], [2.949, 3.075, 7.209], [9.174, 3.035, 7.95], [0.988, 7.881, 5.981], [9.252, 5.544, 10.563], [3.265, 4.438, 11.21], [4.939, 6.402, 5.322], [7.831, 2.153, 5.892], [9.625, 0.642, 11.931], [10.464, 6.331, 9.776], [4.55, 7.909, 7.403], [4.655, 1.292, 10.363], [6.599, 3.22, 7.95], [0.977, 0.293, 7.864], [2.572, 4.368, 8.083], [7.647, 2.71, 11.933], [0.041, 10.376, 9.176], [10.189, 7.108, 13.67], [7.553, 9.014, 10.4], [10.41, 6.859, 5.261], [6.327, 7.929, 12.29], [3.802, 6.824, 6.438], [7.686, 2.555, 10.317], [9.294, 2.764, 6.326], [8.225, 4.844, 9.51], [5.089, 1.95, 6.054], [6.992, 7.58, 10.848], [2.836, 4.221, 9.665], [7.906, 3.385, 8.927], [9.084, 2.084, 12.505], [3.947, 0.714, 7.956], [4.662, 3.62, 11.476], [9.305, 6.053, 7.477], [10.054, 0.926, 10.371], [6.349, 5.993, 7.432], [2.196, 3.647, 12.21], [4.906, 2.034, 11.731], [7.565, 9.588, 8.926], [6.233, 4.165, 5.496], [9.786, 8.433, 14.57], [6.339, 5.727, 5.826], [6.504, 0.295, 8.701], [4.91, 0.225, 9.157], [0.979, 9.012, 11.734], [2.498, 0.951, 5.811], [7.126, 8.416, 7.907], [6.422, 2.822, 6.363], [9.533, 4.225, 5.601], [9.861, 4.65, 11.685], [5.9, 6.999, 9.773], [3.37, 5.917, 11.768], [3.789, 1.59, 12.881], [5.906, 7.376, 8.138], [1.7, 3.408, 19.361], [9.055, 3.256, 19.47], [8.576, 6.563, 13.725], [8.791, 7.406, 23.152], [5.011, 8.686, 19.478], [1.787, 8.66, 21.567], [3.218, 7.483, 19.283], [1.79, 0.685, 21.762], [3.54, 10.072, 22.051], [5.29, 8.66, 21.569], [6.989, 5.634, 18.219], [0.043, 6.256, 23.575], [3.54, 3.449, 23.522], [8.79, 5.933, 21.766], [0.04, 8.696, 23.524], [5.288, 3.409, 21.566], [7.036, 3.448, 23.522], [7.039, 8.698, 23.527], [3.541, 1.009, 23.576], [0.027, 7.774, 12.214], [3.324, 2.239, 19.267], [0.238, 7.923, 18.46], [3.54, 4.821, 22.051], [0.04, 10.07, 22.054], [7.265, 6.266, 16.261], [5.133, 4.516, 17.937], [0.041, 3.447, 23.52], [7.039, 1.008, 23.58], [1.79, 3.41, 21.566], [7.97, 1.596, 19.409], [2.153, 4.485, 17.735], [3.541, 6.258, 23.578], [5.044, 9.651, 17.518], [8.789, 8.66, 21.569], [5.292, 0.684, 21.762], [7.148, 5.199, 14.307], [6.875, 9.629, 19.741], [5.289, 5.935, 21.762], [0.713, 6.041, 14.234], [7.04, 10.071, 22.056], [0.148, 2.308, 18.856], [1.792, 7.405, 23.149], [5.03, 3.135, 19.488], [0.082, 9.922, 19.99], [7.177, 0.564, 18.041], [8.789, 0.684, 21.766], [3.566, 9.921, 19.949], [5.291, 2.156, 23.149], [8.499, 9.518, 17.668], [8.79, 2.156, 23.151], [5.29, 7.406, 23.152], [7.038, 6.259, 23.576], [5.564, 7.122, 18.176], [7.824, 8.636, 13.551], [7.046, 4.446, 19.886], [0.041, 1.008, 23.576], [1.791, 2.157, 23.149], [5.519, 6.304, 14.338], [0.03, 4.613, 19.982], [1.745, 8.943, 19.296], [7.039, 4.821, 22.051], [3.59, 3.795, 14.458], [0.041, 4.821, 22.05], [5.674, 1.874, 18.041], [8.304, 6.909, 18.852], [6.78, 8.869, 15.127], [9.022, 8.708, 19.395], [1.793, 5.935, 21.759], [5.495, 7.491, 15.96], [3.536, 8.699, 23.521], [8.789, 3.41, 21.567], [3.526, 5.818, 18.148], [8.224, 3.937, 17.574], [4.341, 2.921, 16.379], [4.584, 9.291, 9.688], [3.743, 6.492, 16.292], [3.631, 0.812, 16.047], [9.324, 7.626, 16.628], [2.487, 9.581, 17.447], [3.07, 5.966, 14.115], [8.076, 1.703, 16.445], [3.598, 4.71, 19.975], [2.374, 10.472, 14.015], [0.498, 10.429, 12.499], [4.093, 7.923, 11.207], [6.562, 3.602, 15.658], [7.964, 3.19, 16.195], [8.885, 3.861, 15.173], [3.908, 8.97, 15.43], [3.746, 9.93, 16.639], [0.026, 3.77, 13.495]]}, "run_times": ["melt and quench of 2 cells with the learned potential PET-MAD, 64 runs (163 atoms): 2,156 to 5,299 s each on 4 vCPUs (AMD EPYC, Intel Xeon).", "r²SCAN relaxation, 128 runs (163 atoms): 114 to 1,486 s each on 16 vCPUs (AMD EPYC, Intel Xeon).", "HSE06 single point, 4 runs (163 atoms): 415 to 686 s each on 16 vCPUs (AMD EPYC, Intel Xeon)."]}